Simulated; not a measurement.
{"formula": "C15H10Cl2O2", "space_group": "P-1", "property": "relaxed structure and formation energy", "method": {"name": "r²SCAN+rVV10", "program": "dft", "known_error": "On molecular and organic crystals with hydrogen in our tests, none with a Hubbard U, it put 14 formation energies 0.1 eV per atom below their measured enthalpies, and made volumes 5% too small, on average. Its competing phases and elements may have used any of our builds. Put on one zero, their energies agreed within 0.13 meV per atom in nine of ten, but about one magnetic run in fifty ended in another state."}, "notes": ["The hull is built from a list of measured and predicted phases of these elements, in the same method. Most of those were relaxed by a learned potential and then loosely by DFT, which in a few left the potential's cell as it was.", "The formation energy leaves out zero-point energy, which matters with so much hydrogen.", "The cohesive energy is relative to free atoms, and not to free molecules.", "An organic compound can lie far above the hull and still keep, since its bonds change only over high barriers.", "The groups are judged by their atoms' distances, and leave out bonds to metals.", "A label such as C1 counts that element's sites, in the structure's order.", "The formation energy is relative to graphite, H₂ molecules, O₂ molecules and Cl₂ molecules.", "Our list of phases has no other structure of this formula, so none was compared."], "caution": "Some of these results are doubtful; see the notes after them.", "structure": {"cell": {"a": 6.958, "b": 7.771, "c": 12.654, "alpha": 93.29, "beta": 103.4, "gamma": 109.25}, "sites": [["C", "2i", 0.1797, 0.2419, 0.2352], ["C", "2i", 0.1921, 0.0851, 0.2793], ["C", "2i", 0.2083, 0.2661, 0.1317], ["C", "2i", 0.2371, 0.953, 0.2197], ["C", "2i", 0.2481, 0.1326, 0.0703], ["C", "2i", 0.2624, 0.9762, 0.1157], ["C", "2i", 0.2656, 0.7551, 0.6932], ["C", "2i", 0.2699, 0.6306, 0.7684], ["C", "2i", 0.2759, 0.1478, 0.9578], ["C", "2i", 0.2794, 0.3144, 0.9105], ["C", "2i", 0.2782, 0.7132, 0.5876], ["C", "2i", 0.2876, 0.4599, 0.7364], ["C", "2i", 0.2911, 0.3202, 0.8052], ["C", "2i", 0.2967, 0.5464, 0.5547], ["C", "2i", 0.3011, 0.4231, 0.6286], ["H", "2i", 0.1451, 0.3432, 0.2824], ["H", "2i", 0.1965, 0.3894, 0.0996], ["H", "2i", 0.2534, 0.8854, 0.7195], ["H", "2i", 0.2614, 0.7963, 0.8849], ["H", "2i", 0.269, 0.429, 0.9579], ["H", "2i", 0.2739, 0.8113, 0.5304], ["H", "2i", 0.2975, 0.8738, 0.07], ["H", "2i", 0.3024, 0.1976, 0.765], ["H", "2i", 0.307, 0.5136, 0.4723], ["H", "2i", 0.3155, 0.2927, 0.6046], ["O", "2i", 0.2565, 0.6681, 0.8707], ["O", "2i", 0.2938, 0.0166, 0.9052], ["Cl", "2i", 0.1515, 0.0567, 0.4072], ["Cl", "2i", 0.2655, 0.762, 0.2751]], "relaxed_in": "r²SCAN+rVV10", "before_relaxation": {"source": "a measured one from the Crystallography Open Database", "space_group": "P-1", "cell": {"a": 7.255, "b": 7.835, "c": 12.805, "alpha": 92.37, "beta": 102.95, "gamma": 109.01}, "sites": [["C", "2i", 0.1795, 0.2394, 0.2329], ["C", "2i", 0.194, 0.0861, 0.2787], ["C", "2i", 0.207, 0.2626, 0.1307], ["C", "2i", 0.2367, 0.9557, 0.2214], ["C", "2i", 0.2469, 0.1312, 0.0718], ["C", "2i", 0.2619, 0.9779, 0.1192], ["C", "2i", 0.2705, 0.7534, 0.6957], ["C", "2i", 0.2733, 0.6287, 0.7696], ["C", "2i", 0.275, 0.1463, 0.9604], ["C", "2i", 0.2773, 0.3118, 0.9103], ["C", "2i", 0.2804, 0.7136, 0.5923], ["C", "2i", 0.2867, 0.46, 0.7389], ["C", "2i", 0.2888, 0.3191, 0.8083], ["C", "2i", 0.2939, 0.5484, 0.5602], ["C", "2i", 0.2976, 0.4252, 0.6326], ["H", "2i", 0.1511, 0.3271, 0.2712], ["H", "2i", 0.1988, 0.3668, 0.1008], ["H", "2i", 0.2619, 0.8651, 0.7167], ["H", "2i", 0.268, 0.773, 0.8847], ["H", "2i", 0.2707, 0.4111, 0.9497], ["H", "2i", 0.278, 0.7981, 0.5435], ["H", "2i", 0.2893, 0.8894, 0.081], ["H", "2i", 0.3003, 0.2158, 0.776], ["H", "2i", 0.3004, 0.5213, 0.49], ["H", "2i", 0.3077, 0.3147, 0.6106], ["O", "2i", 0.2633, 0.6652, 0.8724], ["O", "2i", 0.2944, 0.0183, 0.9112], ["Cl", "2i", 0.1552, 0.0593, 0.4059], ["Cl", "2i", 0.2637, 0.7661, 0.2784]]}}, "values": {"formation_energy_eV_per_atom": -0.137, "energy_above_hull_meV_per_atom": 241, "cohesive_energy_eV_per_atom": 5.22, "band_gap_eV": 1.84, "gap_is_direct": false, "least_direct_gap_eV": 1.88, "density_g_per_cm3": 1.57, "volume_Å3_per_atom": 10.72, "magnetic_order": "none", "covalent_groups_of_non_metals_per_formula_unit": {"C15H10Cl2O2": 1}, "dimensions_of_bonding": 0, "is_polar": false, "nearest_neighbours_Å": {"H–O": 0.99, "C–H": 1.08, "C–O": 1.24, "C–C": 1.36, "C–Cl": 1.72}, "neighbours": {"C1, C3, C6, C7, C10, C11, C13, C14 and C15": "1 H at 1.08 to 1.09 Å and 2 C at 1.36 to 1.45 Å (C–C–C 119 to 131°)", "C2 and C4": "2 C at 1.38 to 1.40 Å (120° apart) and 1 Cl at 1.72 to 1.73 Å", "C5 and C12": "3 C at 1.40 to 1.49 Å", "C8 and C9": "1 O at 1.24 to 1.34 Å and 2 C at 1.40 to 1.49 Å", "H1, H2, H3, H5, H6, H7, H8, H9 and H10": "1 C at 1.08 to 1.09 Å", "H4": "1 O at 0.99 Å, facing 1 O at 1.65 Å (O–H···O 174°)", "O1": "1 H at 0.99 Å and 1 C at 1.34 Å", "O2": "1 C at 1.24 Å", "Cl1 and Cl2": "1 C at 1.72 to 1.73 Å"}, "lowest_mixture_of_other_formulas": [{"formula": "C", "share_of_atoms": 0.483}, {"formula": "(H3O)Cl", "space_group": "R3m", "share_of_atoms": 0.345, "formation_energy_eV_per_atom": -0.969, "structure_is_from": "the Materials Project"}, {"formula": "CH4", "space_group": "I-43m", "share_of_atoms": 0.172, "formation_energy_eV_per_atom": -0.258, "structure_is_from": "the Materials Project"}], "energy_above_that_mixture_meV_per_atom": 241}, "measured": ["Measured at 173 K: a = 7.255 Å, b = 7.835 Å, c = 12.805 Å, α = 92.37°, β = 102.95° and γ = 109.01° (Jasinski et al., Acta Crystallographica E, 2012; COD 2233654). The relaxed volume is 6.6% smaller. In the measured cell, the relaxed fractional coordinates put every atom but H within 0.08 Å of its measured place, and every H within 0.26 Å. A measured place of H is often rough, above all where it was found with X-rays, which hardly see H and put it too near the atom that it is bonded to."], "notes_on_the_results": {"notes": ["DFT reaches this structure both by itself and after a learned potential has taken the relaxation's first steps. No distortion of lower symmetry was looked for, except any that an order of spins or orbitals brings, so the crystal may be unstable against one.", "Its volume ends 7% smaller than in the measured structure from which it began. The calculation leaves out thermal and zero-point expansion.", "The strongest bonds, judged by their lengths, form separate C₁₅H₁₀O₂Cl₂ groups, and the shortest contact between those is H–O at 1.65 Å. Between atoms other than H it is O–O at 2.63 Å.", "No moments survive from a start with parallel spins.", "The band gap is indirect, from Γ to the zone-boundary point k = (−0.5, 0.5, 0.5). The least direct gap lies at the zone-boundary point k = (−0.5, 0.5, 0.5). Here k is in the reciprocal axes of the conventional cell.", "In our tests on crystals of molecules, so narrow a gap in r²SCAN+rVV10 was typically 25 to 40% narrower than HSE06's, which may itself be too narrow."]}, "run_times": {"relaxation_and_ground_state": ["The learned potential PET-MAD, first guess at the structure, which DFT may not use (58 atoms): 48 s on 4 vCPUs (AMD EPYC).", "r²SCAN+rVV10 single point, 2 runs (58 atoms, 18 k-points, spin-polarised): 16 to 18 s each on 16 vCPUs (AMD EPYC).", "r²SCAN+rVV10 relaxation, 5 runs (58 atoms): from 12 s (18 k-points, 2 steps) to 34 s (80 k-points, 2 steps) on 16 vCPUs, summing to 1.9 min.", "r²SCAN+rVV10 single point with band energies, 3 runs (58 atoms, 18 k-points): from 9 s (bands at 15 k-points) to 35 s (bands at 95 k-points) on 16 vCPUs (AMD EPYC), summing to 64 s.", "Together these used 59 vCPU-minutes."]}}